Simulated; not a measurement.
{"formula": "Ba2SiSe4", "space_group": "P2_1/m", "property": "Seebeck coefficient against doping and temperature", "of": {"carriers": "holes"}, "method": {"name": "Boltzmann equation at a constant relaxation time, on r²SCAN's bands with spin–orbit coupling and without rVV10", "program": "The DFT code and BoltzTraP2 26.3.1", "known_error": "In our only tests with gaps over 1 eV in r²SCAN, on three oxides and TiCoSb, whose gaps reach 2.2 eV, it fell short of all 14 measured coefficients, typically by a third. Our checks add no k-points between the lines that a note describes, so a value can occasionally be off by several times what they show, above all where many bands cross near an edge, as in a supercell."}, "notes": ["Each mass is that of one parabolic band with as many holes and the same conductivity or Seebeck coefficient.", "While one sign of carrier conducts, the coefficient depends on how the relaxation time changes with energy, and not on its length. The second set of values has scattering in proportion to the density of states, which in doped crystals missed measurements by more, nearly always falling short, and sometimes had the wrong sign.", "The highest power factor is sought among the dopings of 10¹⁷ to 10²¹ per cm³ that give the coefficient the carriers' own sign, and leave the Fermi level within 0.5 eV of the gap.", "Doping only moves the Fermi level in the static crystal's bands, which is crude at 10²¹ per cm³. Phonon drag and polarons are left out, and whether the crystal can be so doped or so heated isn't calculated.", "The remaining notes are on the crystal's structure and ground state.", "The gap in r²SCAN+rVV10 is typically 20 to 30% too narrow, by our tests."], "caution": "Some of these results are doubtful; see the notes after them.", "values": {"net_doping_per_cm3": [1e+18, 1e+19, 1e+20, 1e+21], "seebeck_coefficient_microvolt_per_K": {"300 K": [545, 349, 172, 39], "600 K": [642, 444, 251, 85], "900 K": [696, 497, 301, 123]}, "seebeck_coefficient_with_scattering_by_density_of_states_microvolt_per_K": {"300 K": [471, 276, 108, 8], "600 K": [576, 378, 189, 31], "900 K": [632, 434, 239, 60]}, "seebeck_coefficient_by_axis_microvolt_per_K": {"best conducting": {"300 K": [548, 352, 175, 38], "600 K": [644, 446, 252, 81], "900 K": [693, 495, 299, 116]}, "second": {"300 K": [503, 307, 125, 70], "600 K": [620, 423, 242, 139], "900 K": [725, 527, 336, 190]}, "third": {"300 K": [531, 335, 153, 45], "600 K": [624, 426, 230, 129], "900 K": [711, 514, 323, 189]}}, "conductivity_over_relaxation_time_1e18_per_ohm_m_s": {"300 K": [0.041, 0.41, 3.8, 26], "600 K": [0.033, 0.33, 3.1, 23], "900 K": [0.026, 0.25, 2.5, 19]}, "conductivity_over_relaxation_time_by_axis_1e18_per_ohm_m_s": {"best conducting": {"300 K": [0.11, 1.1, 10, 74], "600 K": [0.09, 0.89, 8.6, 64], "900 K": [0.07, 0.7, 6.8, 52]}, "second": {"300 K": [0.0076, 0.074, 0.58, 2.5], "600 K": [0.0044, 0.043, 0.39, 2.9], "900 K": [0.0035, 0.035, 0.34, 3.0]}, "third": {"300 K": [0.0056, 0.056, 0.5, 1.8], "600 K": [0.0039, 0.039, 0.36, 2.1], "900 K": [0.003, 0.03, 0.29, 2.3]}}, "fermi_level_below_the_valence_band_top_eV": {"300 K": [-0.1, -0.03, 0.04, 0.19], "600 K": [-0.26, -0.14, -0.01, 0.17], "900 K": [-0.45, -0.27, -0.09, 0.14]}, "conductivity_mass_in_electron_masses": {"300 K": [0.69, 0.7, 0.74, 1.1], "600 K": [0.86, 0.87, 0.9, 1.2], "900 K": [1.1, 1.1, 1.1, 1.5]}, "seebeck_mass_in_electron_masses": {"300 K": [1.5, 1.5, 1.6, 1.3], "600 K": [1.6, 1.6, 1.6, 1.5], "900 K": [1.6, 1.6, 1.6, 1.6]}, "highest_power_factor_over_relaxation_time_1e10_W_per_m_K2_s": {"300 K": 12, "600 K": 24, "900 K": 32}, "doping_at_that_power_factor_per_cm3": {"300 K": 2e+20, "600 K": 3e+20, "900 K": 5e+20}, "seebeck_coefficient_at_that_power_factor_microvolt_per_K": {"300 K": 135, "600 K": 167, "900 K": 175}, "gap_of_these_bands_eV": 2.75}, "structure": {"cell": {"a": 6.878, "b": 7.03, "c": 9.194, "beta": 109.24}, "sites": [["Ba", "2e", 0.2088, 0.25, 0.0415], ["Ba", "2e", 0.2956, 0.25, 0.5813], ["Si", "2e", 0.8007, 0.25, 0.2148], ["Se", "2e", 0.589, 0.25, 0.3595], ["Se", "2e", 0.6444, 0.25, 0.9534], ["Se", "4f", 0.0112, 0.5052, 0.277]], "relaxed_in": "r²SCAN+rVV10", "starting_structure": "a calculated one from the Materials Project"}, "ground_state": {"method": "r²SCAN+rVV10", "program": "dft", "energy_above_hull_meV_per_atom": 0, "magnetic_order": "none"}, "notes_on_the_results": {"notes": ["The bands have a gap of 2.75 eV, against a gap of 2.81 eV without spin–orbit coupling.", "Within 0.3 eV of their top, the valence bands have maxima at Γ (one valley), at the zone-boundary point k = (0, 0, 0.5) (one valley, 0.17 eV lower) and at the zone-boundary point k = (0.5, 0, −0.5) (one valley, 0.28 eV lower). Here k is in the reciprocal axes of the conventional cell. Valleys with a barrier of under 15 meV between them count as one. Where two bands cross, the interpolation can make the crossing look like a valley.", "The sums count the calculated bands' states within 1.2 eV of the band edges, with BoltzTraP2's limit on the Fermi function's argument (fd._FD_XMAX) set to 60. For the second set, our script finds the mean squared velocity at each energy in bins of 0.005 meV, on up to eight randomly shifted k-meshes.", "BoltzTraP2 interpolated the bands from 713 k-points that symmetry leaves distinct, and misses further points near the edges by about 1 meV. The crystal's lattice planes lie up to 8.7 Å apart, so each k-point near a band edge was put on a line of 12 across the zone, at right angles to those planes. As a check, the sums were repeated with lines of half as many, and with a Fourier series that is smoother from one line to the next, each time with other random shifts. That changes the given tables of Seebeck coefficients and conductivities by 1% or less, with a coefficient's size taken as at least 86 μV/K and at most 500.", "The values without an axis are for grains of all orientations side by side. In so low a symmetry the axes are the conductivity's principal ones, which are found anew at each doping and temperature. It can conduct under 5% as well along the second and along the third as it does at best, so the coefficient there is of little use.", "The remaining notes are on the crystal's structure and ground state.", "Learned potentials relaxed some other structures of this formula and put them higher, and DFT didn't calculate them, so one may still be lower."]}, "run_times": {"this_property": ["r²SCAN single point, 2 runs (14 atoms): 5 s (24 k-points) and 21 s (96 k-points) on 4 vCPUs.", "r²SCAN single point with band energies, 3 runs (14 atoms, 24 k-points): from 14 s (bands at 11 k-points) to 31 s (bands at 75 k-points) on 4 vCPUs (Intel Xeon), summing to 71 s.", "r²SCAN+SOC single point with band energies, 5 runs (14 atoms, 24 k-points): from 34 s (bands at 33 k-points) to 8.0 min (bands at 211 k-points) on 16 vCPUs, summing to 18 min.", "BoltzTraP2, band interpolation and Boltzmann transport, 3 runs (14 atoms, 15 bands): from 10 s (554 irreducible k-points) to 13 s (713 irreducible k-points) on 4 vCPUs (AMD EPYC), summing to 34 s.", "BoltzTraP2, band interpolation and search for valleys (14 atoms, 15 bands, 296 irreducible k-points): 3 s on 4 vCPUs (AMD EPYC).", "Together these used 4.9 vCPU-hours."]}}